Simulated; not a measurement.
{"material": "amorphous Ge₄₃Se₃₃Te₂₄", "family": "infrared chalcogenide glasses", "design": {"base": "Ge", "second": "Se", "second_percent": 33, "third": "Te", "third_percent": 24, "fourth": null, "fourth_percent": 0}, "nominal_atomic_percent": {"Ge": 43.0, "Se": 33.0, "Te": 24.0}, "method": "One cell of this glass, which learned potentials quenched from the melt and DFT then relaxed. One cell's values scatter about the glass's. The melts were cooled under a load, which was chosen to bring six trial glasses near their measured densities. So fast a quench leaves more disorder than a real glass has, and the composition may really crystallise or unmix. VASP then calculated the cells in r²SCAN+rVV10 at one k-point, without spin. A cell counts as relaxed if no force is over 0.15 eV/Å. A learned potential proposes how the ions follow a strain or a field, and directions in which it slides are pinned. That can leave one cell's modulus a fifth too high. The moduli are Voigt's averages, an upper bound. Neighbours are counted within 0.4 Å of the sum of their covalent radii but not across four-membered rings, and their means are over the atoms. The mean bond length averages each kind of bond's median. The formation energy is from the elements' crystals and molecules, whose runs had their own cutoff and k-meshes, with no correction. The electrons' responses are plain r²SCAN's. The spectrum is of independent electrons on a finer mesh, with the empty bands raised by HSE06's shift. Tauc's line is fitted where α is 100,000 to 400,000 per cm. The index is at 1550 nm, from that spectrum alone. The index leaves out the defects' absorption, below the Tauc gap or under 0.25 eV in r²SCAN. A nearly gapless cell's index can be a fifth from the others'.", "check_against_measurements": {"summary": "Against measurements on chalcogenide films and glasses, this method's mean error, and its root-mean-square error in a change, were: density 3% low and 4% (32 cases, and 1 with no value); Young's modulus 14% low and 20% (32 cases); index 7% high and 11% (18 cases); dielectric constant κ 4% high and 24% (8 cases, and 2 with no value); Tauc gap 22% low and 29% (27 cases). Over amorphous materials of all sorts, they were 1% high and 2% for 50 bond lengths, and 1% high and 13% for 53 coordination numbers. Between like materials the Tauc gap did no better than predicting no change. There were too few cases to judge dielectric constant κ. No formation energy or thermal conductivity was compared.", "properties": {"density": {"bar": "met", "least_change_taken_as_resolved": "10%"}, "Young's modulus": {"bar": "missed, with an error in a change of 20%, against a bar of 13% and 44% for predicting no change", "least_change_taken_as_resolved": "22%"}, "refractive index": {"bar": "missed, with an error in a change of 11%, against a bar of 3.5% and 22% for predicting no change", "least_change_taken_as_resolved": "13%"}, "mean bond length": {"bar": "missed, with an error in a change of 2.7% among films, against a bar of 2% and 22% for predicting no change", "least_change_taken_as_resolved": "4%"}, "mean coordination number": {"bar": "missed, with an error in a change of 13% (15% among films), against a bar of 10% and 69% for predicting no change", "least_change_taken_as_resolved": "17%"}}, "failed": {"Tauc gap, between like materials": "an error in a change of 29%, against a bar of 9% and 24% for predicting no change"}}, "atoms_in_the_cell": {"Ge": 43, "Se": 33, "Te": 24}, "density_g_per_cm3": 4.986, "youngs_modulus_gpa": 23.651, "mean_coordination": 2.9, "mean_bond_length_angstrom": 2.57, "formation_energy_ev_per_atom": -0.068, "refractive_index": 3.864, "tauc_gap_ev": 0.847, "bulk_modulus_gpa": 18.841, "shear_modulus_gpa": 9.161, "hse06_gap_between_levels_at_gamma_ev": 1.15, "failures": ["It gave no response to a field. Its ε∞ was very uneven or far too large, as a level in the gap can make it, and is left out."], "structure_from_the_learned_potential": {"cubic_cell_side_angstrom": 14.287, "positions_angstrom": {"Ge": [[6.662, 1.46, 7.491], [13.061, 14.001, 13.338], [0.135, 4.871, 6.429], [4.151, 8.433, 12.8], [6.722, 3.661, 0.427], [3.104, 1.996, 6.148], [5.922, 10.302, 1.064], [11.652, 12.266, 12.194], [9.412, 2.218, 3.191], [0.644, 9.618, 2.698], [0.303, 5.066, 2.533], [13.662, 1.798, 5.24], [0.163, 6.528, 9.581], [10.281, 13.024, 1.675], [6.1, 9.289, 8.798], [7.821, 12.49, 10.938], [13.485, 8.714, 12.604], [7.971, 6.759, 13.802], [0.374, 4.848, 12.386], [6.434, 3.429, 10.533], [10.048, 0.192, 7.5], [11.47, 10.245, 4.078], [7.055, 6.571, 6.71], [8.971, 9.377, 3.891], [8.597, 1.599, 9.198], [2.338, 5.947, 3.664], [2.607, 2.508, 2.437], [4.382, 0.214, 9.59], [0.552, 0.821, 10.123], [0.007, 9.871, 10.538], [0.104, 10.455, 6.248], [9.187, 3.709, 5.284], [4.587, 13.047, 6.243], [5.831, 10.01, 5.03], [9.842, 1.465, 13.4], [5.511, 6.847, 11.122], [2.695, 14.22, 13.734], [0.558, 8.147, 0.406], [3.97, 12.174, 13.23], [13.34, 13.124, 3.907], [7.331, 12.661, 3.472], [9.522, 5.444, 2.5], [11.497, 12.064, 9.726]], "Se": [[12.872, 6.644, 11.434], [11.709, 0.78, 0.684], [10.0, 5.908, 4.796], [12.367, 11.497, 2.151], [3.987, 4.296, 3.202], [8.661, 4.535, 13.453], [7.891, 11.2, 5.497], [2.686, 14.154, 7.478], [6.186, 12.596, 13.932], [5.005, 11.407, 3.273], [9.527, 13.194, 12.768], [13.202, 4.282, 4.412], [1.593, 8.433, 9.499], [0.743, 3.196, 1.148], [3.229, 10.362, 0.257], [9.264, 11.594, 9.132], [12.959, 6.204, 7.754], [10.97, 3.606, 1.968], [1.734, 1.122, 4.192], [12.226, 11.797, 5.815], [1.441, 4.659, 10.115], [12.529, 10.045, 8.964], [6.967, 1.162, 11.11], [7.28, 4.741, 2.613], [6.242, 13.373, 8.122], [13.2, 6.461, 1.242], [12.225, 14.017, 8.59], [5.159, 4.655, 12.062], [2.072, 6.141, 6.036], [0.48, 2.698, 7.333], [13.172, 1.497, 11.827], [8.492, 10.891, 1.978], [7.009, 4.178, 6.14]], "Te": [[5.596, 7.206, 0.528], [4.287, 0.96, 1.225], [8.128, 7.683, 11.34], [1.461, 11.763, 4.208], [3.004, 8.346, 3.07], [4.69, 2.917, 8.617], [9.863, 7.62, 1.149], [8.523, 8.432, 7.708], [5.017, 6.753, 8.48], [3.864, 11.518, 10.681], [10.245, 14.22, 4.178], [7.972, 1.221, 1.181], [6.21, 7.521, 4.375], [8.708, 4.186, 9.595], [0.641, 13.273, 0.686], [1.139, 12.248, 10.911], [10.937, 2.771, 6.962], [5.858, 1.232, 5.013], [7.079, 10.212, 12.432], [11.194, 9.871, 13.061], [2.276, 6.452, 13.569], [2.627, 1.599, 11.77], [4.193, 10.211, 6.984], [13.37, 8.432, 4.596]]}}, "structure_relaxed_by_dft": {"cubic_cell_side_angstrom": 14.307, "positions_angstrom": {"Ge": [[6.688, 1.48, 7.475], [13.167, 14.152, 13.216], [14.239, 4.649, 6.528], [4.096, 8.55, 12.677], [6.62, 3.756, 0.288], [2.57, 2.009, 6.228], [5.995, 10.288, 1.075], [11.746, 12.365, 12.142], [9.422, 2.209, 2.96], [0.313, 9.459, 3.093], [0.296, 4.879, 2.682], [13.047, 1.722, 5.264], [14.269, 6.239, 9.723], [10.304, 12.897, 1.59], [6.416, 9.43, 8.585], [7.865, 12.558, 10.9], [13.743, 8.72, 12.745], [8.087, 6.837, 13.674], [0.312, 4.862, 12.726], [6.399, 3.534, 10.397], [10.033, 0.099, 7.66], [11.378, 10.522, 4.513], [7.392, 6.485, 6.457], [8.995, 9.455, 4.191], [8.608, 1.691, 9.222], [2.273, 5.666, 3.906], [2.613, 2.315, 2.582], [4.137, 0.24, 9.47], [1.027, 1.715, 10.443], [0.092, 9.705, 10.502], [0.059, 10.718, 6.517], [9.06, 3.583, 5.045], [4.659, 13.121, 6.18], [5.796, 10.043, 4.99], [9.96, 1.491, 13.321], [5.627, 7.087, 10.924], [2.78, 14.208, 13.852], [0.952, 8.14, 0.706], [4.033, 12.176, 13.23], [13.503, 13.112, 3.662], [7.297, 12.751, 3.462], [9.505, 5.516, 2.402], [11.569, 12.132, 9.724]], "Se": [[12.865, 6.601, 11.639], [11.797, 0.773, 0.613], [9.88, 5.856, 4.766], [12.225, 11.297, 2.303], [3.986, 4.086, 3.428], [8.613, 4.571, 13.356], [7.825, 11.335, 5.543], [2.615, 14.051, 7.374], [6.28, 12.568, 13.913], [5.001, 11.43, 3.233], [9.594, 13.274, 12.678], [13.011, 4.258, 4.467], [1.433, 8.067, 9.335], [0.849, 3.12, 1.196], [3.279, 10.368, 0.263], [9.33, 11.737, 9.054], [12.733, 5.792, 7.976], [10.988, 3.695, 1.853], [1.424, 1.094, 4.232], [12.385, 12.268, 5.935], [1.388, 4.396, 10.376], [12.58, 10.089, 8.936], [7.05, 1.36, 11.141], [7.252, 4.828, 2.486], [6.098, 13.452, 8.234], [13.433, 6.528, 1.5], [12.211, 14.239, 8.834], [5.159, 4.877, 11.829], [1.974, 5.787, 6.303], [0.177, 2.42, 7.359], [13.36, 1.83, 11.958], [8.504, 10.922, 2.12], [6.906, 3.957, 5.939]], "Te": [[5.657, 7.218, 0.289], [4.274, 0.607, 1.576], [8.354, 7.8, 11.223], [1.441, 11.662, 4.195], [2.754, 8.046, 3.099], [4.65, 2.916, 8.516], [9.93, 7.711, 1.086], [8.773, 8.572, 7.421], [5.264, 6.966, 8.215], [4.001, 11.355, 10.739], [10.205, 14.263, 4.017], [7.95, 1.295, 0.982], [6.3, 7.624, 4.23], [8.657, 4.334, 9.396], [0.635, 13.023, 0.429], [1.364, 11.994, 10.19], [10.804, 2.719, 6.855], [6.127, 1.213, 4.95], [7.251, 10.281, 12.407], [11.402, 9.985, 13.095], [2.396, 6.391, 13.507], [2.944, 2.025, 12.426], [4.158, 10.374, 6.955], [13.089, 8.559, 5.225]]}}, "run_times": ["melt and quench on a learned NEP in LAMMPS, and an anneal on PET-MAD-S 1.6, 6 runs (100 atoms): 1,170 to 2,576 s each on 4 vCPUs (AMD EPYC).", "r²SCAN+rVV10 relaxation in VASP, 6 runs (100 atoms): 649 to 1,205 s each on 16 vCPUs (AMD EPYC, Intel Xeon).", "r²SCAN response to a field in VASP, 4 runs (100 atoms): 2,446 to 4,501 s each on 16 vCPUs (AMD EPYC).", "r²SCAN+rVV10 force constants in VASP, 4 runs (100 atoms): 623 to 1,078 s each on 16 vCPUs (AMD EPYC, Intel Xeon).", "r²SCAN+rVV10 elastic constants in VASP, 6 runs (100 atoms): 513 to 1,763 s each on 16 vCPUs (AMD EPYC, Intel Xeon).", "HSE06 levels in VASP, 4 runs (100 atoms): 218 to 398 s each on 16 vCPUs (AMD EPYC, Intel Xeon).", "r²SCAN optical spectrum in VASP, 4 runs (100 atoms): 503 to 778 s each on 16 vCPUs (AMD EPYC, Intel Xeon)."]}